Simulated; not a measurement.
{"formula": "DyNiO3", "space_group": "Pnma", "property": "magnetic moments under pressure", "method": {"name": "r²SCAN+U (U = 2.4 eV on Ni), from cells of slightly less and more volume with the shape and atoms relaxed, at 0 K", "program": "our DFT code", "known_error": "In our tests of r²SCAN on three strongly magnetic metals, the net moment's fall with pressure was within 12% of the measured one in two of them, but three times too small in YFe₂, and in 29 crystals whose d ln m/d ln V was 1 or more, another meta-GGA found no magnetic order in half, and typically differed by a factor of two in the rest; none of those tests used our PAW files with 4f in the core."}, "notes": ["The remaining notes are on the crystal's structure and ground state.", "Dy is calculated as trivalent, with its 4f electrons held in the core, so their moment and levels are left out. Its PAW file is pslibrary's, regenerated with an added f projector that was set by agreement with VASP.", "r²SCAN+U can choose the wrong magnetic order, or give one to a crystal that really has none."], "caution": "Some of these results are doubtful; see the notes after them.", "structure": {"cell": {"a": 5.531, "b": 7.393, "c": 5.166}, "sites": [["Dy", "4c", 0.0754, 0.25, 0.4799], ["Ni", "4a", 0, 0, 0], ["O", "4c", 0.4726, 0.25, 0.6], ["O", "8d", 0.1951, 0.5502, 0.6964]], "relaxed_in": "r²SCAN+U (U = 2.4 eV on Ni)", "starting_structure": "a calculated one from the Materials Project"}, "values": {"hydrostatic_bulk_modulus_GPa": 190}, "ground_state": {"method": "r²SCAN+U", "program": "our DFT code", "energy_above_hull_meV_per_atom": 0, "magnetic_order_without_4f_moments": "ferromagnetic"}, "notes_on_the_results": {"notes": ["With 2% less and more volume (steps of 0.02 in ln V), and the shape and atoms relaxed, in the same magnetic order, the pressure changes by +3.97 and −3.61 GPa, which is a bulk modulus of 190 GPa. Each 1% of volume changes a by 0.40%, b by 0.27% and c by 0.32%.", "The integral of the spin density's size, which is 0.30 μB per atom, changes by −2.37% when squeezed and by +2.43% when stretched, so d ln m/d ln V is 1.20. The net moment doesn't change.", "Its elastic constants didn't settle whether the structure is mechanically stable, and these results are for it with its symmetry kept.", "The remaining notes are on the crystal's structure and ground state.", "Learned potentials relaxed some other structures of this formula and put them higher, and DFT didn't calculate them, so one may still be lower.", "The crystal comes out as a metal with its U, which suits insulators: a U favours moments, and an order of charges or orbitals that would open a gap can be missed."]}, "run_times": {"this_property": ["Our DFT code, r²SCAN+U relaxation in a fixed cell, 8 runs (20 atoms, 420 k-points, spin-polarised): from 50 s (1 step) to 2.6 min (4 steps) on 16 vCPUs (Intel Xeon), summing to 12 min."]}}